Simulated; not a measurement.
{"property": "adsorption energy", "adsorbate": "SiH2(NEt2)2", "adsorbate_name": "bis(diethylamino)silane", "adsorbate_formula": "C8H22N2Si", "surface": "bare Ta(110)", "series": ["Adsorption of the disubstituted silanes, SiH2X2, on bare Ta(110), changing the group X", "Adsorption of SiH2(NEt2)2 on the close-packed faces of bare metals, changing the metal"], "definition": "The energy of the slab with one adsorbate, less those of the relaxed clean slab and the free adsorbate, so that a negative one means binding. It has no zero-point, thermal or spin–orbit term.", "method": "Plane-wave PAW DFT, with a dipole correction and Gaussian smearing of 0.2 eV, extrapolated to none. r²SCAN+rVV10 relaxed the slabs at a cutoff of 570 eV with a shifted 3×3 mesh. rev-vdW-DF2 and vdW-DF2 each relaxed the lowest structure and its references again, with no search of its own (so a looser form may be lower in it) and with the slab scaled to its own lattice, at 510 eV (570 for vdW-DF2). The free adsorbate is in a box, at Γ with 0.01 eV of smearing, relaxed from a conformer that the learned potential OrbMol chose. The DFT code's cutoffs are the middle of a smooth edge, and its single points have its search for lower electronic states. The slab's runs have no spin.", "slab": "The slab was cut from the bulk crystal, with 4 atomic layers. The lowest 2 are held at the bulk's places. Its cell has 64 Ta, and one adsorbate on one side, which is 0.81 per nm².", "search": "The learned potential PET-MAD with D3 and another learned potential proposed poses from 240 starts and 48 further moves. DFT took a few steps in 13 trials, and went on to relax 8. The search was for the whole molecule, and didn't look for its reactions, whose products may lie much lower. Starts were put in contact, so a barrier may lie between the gas and a structure here.", "known_errors": "Against 16 measured energies of NH₃ and small organic molecules on Cu, Ag, Au and Pt, r²SCAN+rVV10 failed our check. It missed them by 0.22 eV on average (31% of their mean), always binding too strongly, and changes between like cases by 0.22 eV (42%). The other methods' errors in the energies were 11% in rev-vdW-DF2, 34% in vdW-DF2 and 55% in RPBE (4 cases). None of those adsorbates had Si. Against the RPA on its own structures, on Cu, Ru, Mo and TiN, r²SCAN+rVV10 bound molecules more strongly by 0.42 eV on average (44%, in 38 cases), and atoms and radicals by 0.45 eV (12%, in 17). rev-vdW-DF2 did so by 21% and 13%. In 70 random cases, two searches that were at least as thorough as this one differed by over 0.05 eV in five (by up to 1.2 eV, or about 50%), and in a sixth only one of them found a minimum with the molecule whole. So a lower structure is missed in a few per cent or more. In 25 cases, 1.3 to 2 times the area moved the energy by 0.02 eV on average (1%), and 0.19 at most. On ten metallic faces two more held layers moved CO's and O's energies by 0.06 eV on average (2%), and by 0.13 at most.", "adsorption_energy_eV": {"r²SCAN+rVV10": -3.44, "rev-vdW-DF2": -2.92, "vdW-DF2": -1.62}, "agreement": "The 3 functionals agree on the sign. They span 1.82 eV, or 53% of r²SCAN+rVV10's value.", "lower_product_from_another_start": {"about": "So in r²SCAN+rVV10 the whole adsorbate is at best metastable. The barrier to this wasn't calculated and may be high, and other products may lie lower.", "binding": "It is split into C8H21N2Si (bonded to the surface's Ta) and H (bonded to the surface's Ta). Within the adsorbate 1 Si–H bond opened.", "energy_from_the_same_zero_eV": {"r²SCAN+rVV10": -4.12, "rev-vdW-DF2": -3.47, "vdW-DF2": -2.16}}, "log10_of_the_desorption_rate_per_s": {"about": "Only an estimate, which takes the binding energy for the barrier. Its prefactor of 1e16 per second is assumed, and could be off by two or three powers of ten. Each 0.1 eV of error in the energy is about another, and r²SCAN+rVV10 mostly binds too strongly, so the true rate is probably higher, and may lie outside the range. A reaction may come first.", "150 °C": {"r²SCAN+rVV10": -25, "range_over_the_functionals": [-25, -3]}, "300 °C": {"r²SCAN+rVV10": -14, "range_over_the_functionals": [-14, 2]}}, "in_r²SCAN+rVV10": {"geometry": {"about": "A bond here is a distance within 0.4 Å of the sum of two covalent radii, or 0.3 Å with H.", "binding": "Its Si is bonded to 4 Ta of the surface; 2 of its H are each bonded to 1 Ta of the surface; 2 of its N are each bonded to 1 Ta of the surface.", "bonds_to_the_surface": {"adsorbate Si (which had bonds to 2 H and 2 N) to surface Ta": {"ang": [2.57, 2.6, 2.88, 2.89], "bond_index_ICOBI": [0.37, 0.35, 0.16, 0.15]}, "adsorbate H (which had bonds to 1 Si) to surface Ta": {"ang": [1.9, 1.92], "bond_index_ICOBI": [0.28, 0.27]}, "adsorbate N (which had bonds to 2 C and 1 Si) to surface Ta": {"ang": [2.46, 2.48], "bond_index_ICOBI": [0.33, 0.33]}}, "height_of_its_lowest_Si_over_the_outermost_Ta_ang": 1.9, "its_most_changed_bonds_free_and_adsorbed_ang": {"Si–H": [[1.489, 1.642], [1.491, 1.633]], "Si–N": [[1.711, 1.842], [1.713, 1.841]], "C–N": [[1.455, 1.494], [1.457, 1.496], [1.455, 1.49], [1.458, 1.492]]}, "largest_move_in_the_slab_but_for_H_ang": {"Ta": 0.3}, "shortest_distance_to_its_periodic_images_ang": 3.7}, "parts_of_the_energy_eV": {"straining_the_slab": 0.61, "straining_the_adsorbate": 2.16, "between_its_periodic_images_without_the_slab": -0.02, "joining_the_two_in_those_shapes": -6.19}, "rVV10's_term_within_the_whole_eV": -0.97, "bader_charges_e": {"net_on_the_adsorbate's_atoms": -1.0, "at_its_closest_bonds_before_and_after": {"adsorbate H (which had bonds to 1 Si)": [-0.72, -0.67], "adsorbate N (which had bonds to 2 C and 1 Si)": [-1.55, -1.46], "adsorbate Si (which had bonds to 2 H and 2 N)": [3.02, 1.93], "surface Ta": [-0.13, 0.23]}}, "dipole_of_the_free_adsorbate_debye": 1.08, "work_function_clean_and_covered_eV": [4.98, 3.46], "d_band_centre_of_the_clean_site_from_the_fermi_level_eV": {"Ta": 1.24}, "other_relaxed_structures": [{"binding": "Its Si is bonded to 2 Ta of the surface; 3 of its H are each bonded to 1 Ta of the surface; 1 of its N is bonded to 1 Ta of the surface.", "closest_bonds": ["adsorbate Si (which had bonds to 2 H and 2 N) to surface Ta, 2.61 Å", "adsorbate Si (which had bonds to 2 H and 2 N) to surface Ta, 2.61 Å"], "energy_from_the_same_zero_eV": -3.4}, {"binding": "Its Si is bonded to 2 Ta of the surface; 2 of its H are each bonded to 1 Ta of the surface; 1 of its N is bonded to 1 Ta of the surface.", "closest_bonds": ["adsorbate Si (which had bonds to 2 H and 2 N) to surface Ta, 2.62 Å", "adsorbate Si (which had bonds to 2 H and 2 N) to surface Ta, 2.64 Å"], "energy_from_the_same_zero_eV": -3.4}], "structure": {"about": "In Å, from the slab's nearest atom, with z along the outward normal.", "cell_ang": [[11.41, 0.0, 0.0], [-3.803, 10.757, 0.0], [0.0, 0.0, 31.0]], "adsorbate": ["Si -1.00 -1.43 1.93", "H -1.96 -2.76 1.89", "H -0.04 -0.11 1.89", "C -3.29 -1.26 4.87", "C -3.48 -1.09 3.37", "N -2.35 -0.40 2.67", "C -1.95 0.83 3.41", "C -3.07 1.83 3.61", "H -2.31 -1.65 5.11", "H -3.43 -0.33 5.42", "H -4.04 -1.98 5.24", "H -3.62 -2.06 2.89", "H -4.40 -0.52 3.17", "H -1.53 0.55 4.38", "H -1.15 1.30 2.84", "H -3.88 1.46 4.24", "H -3.52 2.12 2.65", "H -2.67 2.74 4.07", "C -0.37 -3.77 4.66", "C 0.14 -3.74 3.23", "N 0.39 -2.39 2.65", "C 1.37 -1.63 3.48", "C 2.65 -2.37 3.79", "H -1.36 -3.32 4.73", "H 0.29 -3.26 5.36", "H -0.47 -4.81 4.98", "H 1.07 -4.32 3.15", "H -0.59 -4.25 2.59", "H 1.60 -0.71 2.93", "H 0.88 -1.32 4.42", "H 2.51 -3.21 4.47", "H 3.11 -2.75 2.88", "H 3.36 -1.68 4.25"], "nearest_atoms_of_the_slab": ["Ta 0.00 0.00 0.00", "Ta -1.98 -2.77 -0.03", "Ta 0.97 -2.73 0.29", "Ta -2.91 -0.02 0.29", "Ta -3.85 2.66 -0.01", "Ta -0.96 -5.43 -0.03", "Ta 3.79 -2.74 -0.01", "Ta -0.97 2.65 -0.03", "Ta -4.80 -2.72 -0.02", "Ta 2.83 -0.04 -0.03", "Ta 1.91 -5.42 -0.02", "Ta -5.74 -0.01 -0.01", "Ta -3.82 -5.40 0.01", "Ta 1.87 2.64 0.01"]}}, "as_the_other_functionals_relaxed_it": {"rev-vdW-DF2": {"lattice_longer_by_percent": 0.2, "bond_from_its_Si_to_Ta_ang": 2.58}, "vdW-DF2": {"lattice_longer_by_percent": 2.7, "binding": "Its Si is bonded to 2 Ta of the surface; 2 of its H are each bonded to 1 Ta of the surface; 1 of its N is bonded to 1 Ta of the surface.", "bond_from_its_Si_to_Ta_ang": 2.7}}, "orbital_levels_from_the_vacuum_eV": {"about": "An empty level within 1.2 eV of the vacuum is left out.", "r²SCAN+rVV10": {"free_adsorbate": {"highest_filled": -4.99}}}, "runs_below": "They are those on the slab with its adsorbate, and any that ran out of memory. The references' had like inputs, and are left out with their warnings. The first steps were stopped after six on purpose, which the DFT code can call a failure.", "run_times": ["relaxations with a learned potential, and not DFT (97 atoms): 55 s on one shared H100.", "search for poses with the learned potential PET-MAD-S 1.6.0 and D3 (97 atoms): 1,165 s on 16 vCPUs (AMD EPYC).", "run in the DFT code that needed more memory, 22 runs: 146 to 841 s each on 8 vCPUs (AMD EPYC, Intel Xeon).", "r²SCAN+rVV10 first steps from several poses in the DFT code, 4 runs (97 atoms): 1,426 to 7,339 s each on 16 vCPUs (AMD EPYC, Intel Xeon).", "r²SCAN+rVV10 relaxation, 10 runs (97 atoms): 267 to 6,200 s each on 16 vCPUs (AMD EPYC, Intel Xeon).", "r²SCAN+rVV10 single point, 4 runs (97 atoms): 623 to 1,494 s each on 16 vCPUs (Intel Xeon).", "rev-vdW-DF2 relaxation, 2 runs (97 atoms): 870 to 1,248 s each on 16 vCPUs (AMD EPYC, Intel Xeon).", "rev-vdW-DF2 single point, 2 runs (97 atoms): 175 to 188 s each on 16 vCPUs (AMD EPYC, Intel Xeon).", "vdW-DF2 relaxation, 2 runs (97 atoms): 1,123 to 1,781 s each on 16 vCPUs (AMD EPYC, Intel Xeon).", "vdW-DF2 single point, 2 runs (97 atoms): 183 to 245 s each on 16 vCPUs (AMD EPYC)."]}